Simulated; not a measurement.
{"formula": "MnNiAs", "space_group": "F-43m", "property": "orbital make-up of the electronic states", "method": {"name": "r²SCAN, with Löwdin's projections of the states", "program": "our DFT code", "known_error": "In our tests on 61 crystals, our DFT code and VASP agreed within 0.05 eV on a centre and 1 point on a share nine times in ten, but another choice of orbitals often changes a share by 10 to 60% of itself, and typically moves a centre by 0.1 eV, or by 0.3 for an early metal's d and 0.7 for a metal's p."}, "notes": ["Our DFT code projects the states on free atoms' orbitals, made orthogonal by Löwdin's method, and our own script averages over energy, so counts and shares are approximate.", "A shell's centre is the mean energy of the middle 80% of its filled states, over all its element's atoms, and its marks are the means around their 10% and 90% points. Its count includes its share of the bonds, so a formally empty shell has one too.", "Energies are from the Fermi level, and states are counted down to −12 eV, or −17 for As 4s and As 4p. A shell may have gaps between its marks, so its centre is a mean and needn't be a level. Weight in a distant band can pull a mark far out, and the centre too.", "Densities of states are of both spins, and are converged to about 5%, except beside narrow peaks and in dips. Those at the Fermi level are averaged over about 0.1 eV, so beside a steep edge they take in its tail.", "The rest of the states lies in shells that aren't named, such as most elements' outer s, or in no orbital, as between the atoms. Most metals' empty p shells aren't projected on, so their neighbours' counts and shares take in part of that weight.", "The remaining notes are on the crystal's structure and ground state.", "r²SCAN can give a metal moments that are too large, or that the real one lacks, and can choose the wrong order.", "r²SCAN's large moments on Mn made several metals' volumes over 5% too large in our tests."], "structure": {"cell": {"a": 5.607}, "sites": [["Mn", "4a", 0, 0, 0], ["Ni", "4c", 0.25, 0.25, 0.25], ["As", "4b", 0.5, 0.5, 0.5]], "relaxed_in": "r²SCAN", "starting_structure": "a calculated one from the Open Quantum Materials Database"}, "values": {"filled_shells": {"Mn 3d": {"electrons_per_atom": 5.6, "centre_eV": -2.89, "lower_mark_eV": -4.8, "upper_mark_eV": -1.1}, "Ni 3d": {"electrons_per_atom": 8.9, "centre_eV": -2.34, "lower_mark_eV": -4.1, "upper_mark_eV": -1.1}, "As 4s": {"electrons_per_atom": 1.7, "centre_eV": -11.9, "lower_mark_eV": -12.7, "upper_mark_eV": -7.2}, "As 4p": {"electrons_per_atom": 4.0, "centre_eV": -4.29, "lower_mark_eV": -6.3, "upper_mark_eV": -1.1}}, "states_at_the_fermi_level_per_eV_per_atom": 0.29, "mean_states_per_eV_per_atom_in_ranges_from_the_fermi_level": {"−1.5 to 0 eV": 0.82, "−0.3 to 0 eV": 0.34, "0 to 0.3 eV": 0.25, "0 to 1.5 eV": 0.29}, "shares_at_the_fermi_level_percent": {"Ni 3d": 33, "As 4p": 31, "Mn 3d": 22, "As 4s": 4, "the rest": 10}, "states_at_the_fermi_level_per_eV_per_atom_of_its_element": {"Mn 3d": 0.19, "Ni 3d": 0.29, "As 4s": 0.033, "As 4p": 0.26}}, "ground_state": {"method": "r²SCAN", "program": "our DFT code", "energy_above_hull_meV_per_atom": 0, "magnetic_order": "ferromagnetic"}, "notes_on_the_results": {"notes": ["Within 1.5 eV of the Fermi level the density of states, per eV and atom and averaged over about 0.1 eV, is highest (1.77) at the lower end of that range. Within 1.5 eV of the Fermi level it is lowest (0.19) at +0.70 eV."]}, "run_times": {"this_property": ["Our DFT code, r²SCAN single point with density of states (3 atoms, 11×11×11 k-mesh, 20×20×20 k-mesh for the density of states, spin-polarised): 45 s on 4 vCPUs (Intel Xeon)."]}}